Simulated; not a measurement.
{"formula": "Au3Ga2Bi2", "space_group": "C2/m", "property": "orbital make-up of the electronic states", "method": {"name": "r²SCAN, with Löwdin's projections of the states", "program": "our DFT code", "known_error": "In our tests on 61 crystals, our DFT code and VASP agreed within 0.05 eV on a centre and 1 point on a share nine times in ten, but another choice of orbitals often changes a share by 10 to 60% of itself, and typically moves a centre by 0.1 eV, or by 0.3 for an early metal's d and 0.7 for a metal's p."}, "notes": ["Our DFT code projects the states on free atoms' orbitals, made orthogonal by Löwdin's method, and our own script averages over energy, so counts and shares are approximate.", "A shell's centre is the mean energy of the middle 80% of its filled states, over all its element's atoms, and its marks are the means around their 10% and 90% points. Its count includes its share of the bonds, so a formally empty shell has one too.", "Energies are from the Fermi level, and states are counted down to −12 eV, or −17 for Ga 4s, Ga 4p, Bi 6s and Bi 6p. A shell may have gaps between its marks, so its centre is a mean and needn't be a level. Weight in a distant band can pull a mark far out, and the centre too.", "Densities of states are of both spins, and are converged to about 5%, except beside narrow peaks and in dips. Those at the Fermi level are averaged over about 0.1 eV, so beside a steep edge they take in its tail.", "The rest of the states lies in shells that aren't named, such as most elements' outer s, or in no orbital, as between the atoms. Most metals' empty p shells aren't projected on, so their neighbours' counts and shares take in part of that weight.", "These states are calculated without spin–orbit coupling, which would split Au 5d and Bi 6p."], "structure": {"cell": {"a": 10.587, "b": 4.311, "c": 7.409, "beta": 90.14}, "sites": [["Au", "2a", 0, 0, 0], ["Au", "4i", 0.2124, 0, 0.7688], ["Ga", "4i", 0.3628, 0, 0.0571], ["Bi", "4i", 0.1452, 0, 0.3785]], "relaxed_in": "r²SCAN", "starting_structure": "a calculated one from the Alexandria database"}, "values": {"filled_shells": {"Au 5d": {"electrons_per_atom": 9.6, "centre_eV": -5.16, "lower_mark_eV": -6.5, "upper_mark_eV": -3.8}, "Ga 4s": {"electrons_per_atom": 1.4, "centre_eV": -6.45, "lower_mark_eV": -9.2, "upper_mark_eV": -1.6}, "Ga 4p": {"electrons_per_atom": 2.1, "centre_eV": -3.94, "lower_mark_eV": null, "upper_mark_eV": -0.7}, "Bi 6s": {"electrons_per_atom": 1.9, "centre_eV": -10.99, "lower_mark_eV": -12.4, "upper_mark_eV": -4.9}, "Bi 6p": {"electrons_per_atom": 3.1, "centre_eV": -2.94, "lower_mark_eV": -6.3, "upper_mark_eV": -0.6}}, "states_at_the_fermi_level_per_eV_per_atom": 0.25, "mean_states_per_eV_per_atom_in_ranges_from_the_fermi_level": {"−1.5 to 0 eV": 0.4, "−0.3 to 0 eV": 0.26, "0 to 0.3 eV": 0.29, "0 to 1.5 eV": 0.4}, "shares_at_the_fermi_level_percent": {"Bi 6p": 43, "Ga 4p": 26, "Au 5d": 11, "Ga 4s": 8, "Bi 6s": 2, "the rest": 10}, "states_at_the_fermi_level_per_eV_per_atom_of_its_element": {"Au 5d": 0.063, "Ga 4s": 0.069, "Ga 4p": 0.22, "Bi 6s": 0.017, "Bi 6p": 0.37}}, "ground_state": {"method": "r²SCAN", "program": "our DFT code", "energy_above_hull_meV_per_atom": 59, "magnetic_order": "none"}, "notes_on_the_results": {"notes": ["Part of Ga 4p lies far down, among the s bands, which pull its lower mark down to −8.5 eV, so that isn't given as a value.", "Within 1.5 eV of the Fermi level the density of states, per eV and atom and averaged over about 0.1 eV, is highest (0.58) at −1.45 eV. Within 1.5 eV of the Fermi level it is lowest (0.25) at −0.05 eV."]}, "run_times": {"this_property": ["Our DFT code, r²SCAN single point with density of states (7 atoms, 405 k-points, 2,601-point k-mesh for the density of states): 36 s on 16 vCPUs (AMD EPYC)."]}}